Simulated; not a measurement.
{"formula": "CePdAl3", "space_group": "I4mm", "property": "a calculation that gave no result", "of": {"calculation": "magnetocrystalline anisotropy", "settings": {"functional": "r2SCAN", "self-consistent": false}}, "method": {"name": "magnetocrystalline anisotropy, for the crystal as relaxed in r²SCAN", "program": "dft"}, "notes": ["The remaining notes are on the crystal's structure and ground state.", "r²SCAN leaves the 4f electron of trivalent Ce at the Fermi level, which can make an insulator a metal. A partly filled 4f shell has several states in r²SCAN, and a calculation can end in one that is up to 0.1 eV per atom above the lowest.", "r²SCAN can give a metal moments that are too large, or that the real one lacks, and can choose the wrong order."], "caution": "The crystal's structure or ground state is in some doubt; see the notes after the results.", "structure": {"cell": {"a": 4.311, "c": 10.708}, "sites": [["Ce", "2a", 0, 0, 0], ["Pd", "2a", 0, 0, 0.3574], ["Al", "2a", 0, 0, 0.5865], ["Al", "4b", 0, 0.5, 0.2415]], "relaxed_in": "r²SCAN", "starting_structure": "a calculated one from the Open Quantum Materials Database"}, "ground_state": {"method": "r²SCAN", "program": "dft", "energy_above_hull_meV_per_atom": 0, "magnetic_order": "antiferromagnetic", "kind_of_order_is_decided_in_this_method": false}, "notes_on_the_results": {"notes": ["The anisotropy is not settled, since the spins' response to spin–orbit coupling could not be solved.", "The remaining notes are on the crystal's structure and ground state.", "The magnetic order is undecided, since the lowest states are too close to rank with confidence."]}, "run_times": {"this_calculation": ["r²SCAN single point with force-theorem magnetic anisotropy, stopped by an error (10 atoms, 240 k-points, spin-polarised): 2.7 min on 16 vCPUs (AMD EPYC)."]}}